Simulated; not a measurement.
{"material": "amorphous Si₆₈Mg₃₂ oxynitride with 40% N", "nominal_atomic_percent": {"Mg": 13.33, "N": 23.33, "O": 35.0, "Si": 28.33}, "how_its_cells_were_made": "The learned potential PET-MAD-S 1.6 cooled 6 melts of about 101 atoms (starting temperature 3700 to 4200 K) at 82 to 92 K/ps, with its pressure corrected to DFT's, to 45% of their starting temperature, and then to 300 K in a few ps. VASP, in r²SCAN+rVV10 without spin, then relaxed each glass's atoms and volume at 0 K. Springs kept the hot anions from pairing. So fast a quench leaves more disorder than a real glass has, and the composition may really crystallise or unmix.", "cell": "Number 5 of 6. One cell's values scatter about the glass's.", "atoms_in_the_cell": {"Mg": 13, "N": 22, "O": 34, "Si": 27}, "structure": {"method": "A learned potential's quench, last relaxed in r²SCAN+rVV10 by our DFT code.", "cubic_cell_side_angstrom": 10.424, "positions_angstrom": {"Mg": [[8.36, 4.84, 2.48], [3.87, 2.67, 6.7], [0.49, 4.26, 5.2], [6.27, 9.86, 7.4], [7.13, 6.65, 6.42], [8.64, 2.79, 8.08], [5.24, 5.92, 1.44], [6.92, 7.64, 3.91], [0.16, 5.77, 0.23], [3.19, 2.68, 3.76], [5.06, 7.12, 9.11], [5.26, 10.42, 2.91], [2.03, 6.75, 7.29]], "N": [[2.96, 3.74, 2.05], [5.16, 2.68, 0.05], [3.83, 6.27, 3.17], [8.91, 7.03, 7.71], [8.02, 2.04, 0.59], [5.8, 0.1, 0.82], [1.84, 0.14, 8.19], [3.7, 6.28, 6.16], [3.67, 8.3, 7.9], [8.5, 7.01, 2.52], [0.79, 5.34, 8.71], [1.75, 2.98, 7.14], [10.25, 2.74, 9.31], [8.62, 7.44, 5.08], [2.48, 3.3, 9.82], [6.93, 8.68, 9.02], [3.45, 8.75, 5.01], [7.05, 0.81, 3.03], [4.28, 0.42, 6.74], [7.94, 9.39, 1.07], [10.14, 0.84, 7.16], [4.48, 3.84, 4.91]], "O": [[3.19, 1.23, 1.05], [5.86, 8.19, 6.16], [0.43, 8.66, 6.82], [8.99, 7.2, 10.36], [9.27, 4.28, 6.97], [6.62, 3.77, 6.51], [4.4, 5.4, 10.15], [0.51, 6.09, 6.22], [9.71, 9.27, 9.06], [1.2, 2.56, 4.03], [9.53, 4.28, 1.01], [7.15, 3.78, 9.11], [7.21, 3.4, 3.97], [0.7, 2.12, 1.37], [0.12, 8.64, 1.39], [4.62, 3.76, 8.17], [1.96, 0.69, 5.58], [0.64, 0.05, 3.11], [6.16, 5.95, 7.96], [4.28, 0.19, 9.29], [0.49, 7.81, 3.8], [6.44, 5.76, 4.7], [3.96, 0.87, 4.0], [2.62, 8.74, 2.49], [5.56, 7.68, 0.57], [9.76, 5.18, 3.88], [9.3, 2.19, 3.02], [8.34, 9.44, 6.56], [7.47, 1.15, 7.64], [1.4, 6.03, 1.66], [2.13, 4.95, 4.25], [5.29, 8.5, 3.15], [6.72, 4.52, 1.31], [8.42, 1.46, 5.28]], "Si": [[3.76, 8.03, 3.45], [1.17, 3.6, 8.68], [8.99, 8.1, 1.35], [7.92, 1.92, 3.85], [0.4, 1.65, 3.03], [8.58, 0.62, 6.62], [6.14, 4.38, 7.94], [7.41, 0.58, 1.41], [0.32, 9.86, 7.98], [9.66, 2.79, 0.41], [9.59, 6.79, 3.86], [3.45, 10.01, 8.04], [2.33, 2.65, 0.97], [8.53, 8.08, 9.02], [6.46, 8.98, 0.22], [6.16, 4.2, 4.97], [1.01, 8.91, 2.72], [3.67, 5.38, 4.78], [10.01, 5.61, 7.48], [4.25, 7.87, 6.3], [9.36, 8.09, 6.38], [6.78, 3.27, 0.27], [3.43, 0.03, 5.29], [2.41, 5.26, 2.59], [4.58, 1.08, 0.17], [1.34, 1.35, 6.95], [4.08, 3.88, 9.76]]}}, "density": {"method": "The volume that VASP's r²SCAN+rVV10 gave after the learned potential's quench.", "known_error": "It was 4% from the measured density (root mean square) in 45 oxide glasses and dense films.", "g_per_cm3": 2.82}, "thermal_conductivity": {"method": "Calculated by the harmonic theory of Allen and Feldman, in r²SCAN+rVV10 without spin, by our plane-wave PAW DFT code. That relaxed the cell's atoms again at its volume, to 0.003 eV/Å, and found its force constants by perturbation theory, at 500 eV and Γ. They were interpolated to 4×4×4 wavevectors, with the long-ranged forces of the Born charges. A mode's diffusivity sums its couplings to the others by the heat flux, and we gave that sum's delta function a Gaussian's standard deviation of 1.6 meV, which is four spacings of the lower half of the modes. The modes have Bose–Einstein statistics, and the structure is frozen at every temperature. Anharmonicity, the long free paths of sound waves, any electrons' heat and a film's interfaces are left out.", "known_error": "It usually reads low, and it failed its check on films. For about 55 bulk oxide glasses at room temperature, it gave a median 0.8 of the measured value, and 0.65 to 1.1 for eight in ten. About a quarter of those were measured as diffusivities, which we multiplied by our own heat capacities. For 19 oxide and nitride films the median was 0.8 too, but that range was 0.5 to 1.6, and it predicted the changes between one laboratory's films no better than assuming none. In–Zn and In–Ga–Zn oxides read 0.45 to 0.75, and no oxide of Hf or Zr could be checked. Other temperatures are nearly unchecked, and the cold values can be much lower still, as Si₃N₄'s was at 100 K.", "at_300_k_w_per_m_k": 1.14, "along_x_y_and_z_at_300_k_w_per_m_k": [1.11, 1.21, 1.1], "by_temperature_w_per_m_k": {"100 K": 0.482, "150 K": 0.733, "200 K": 0.914, "250 K": 1.04, "300 K": 1.14, "400 K": 1.26, "500 K": 1.34, "600 K": 1.39}}, "dielectric_response": {"method": "Perturbation theory in r²SCAN+rVV10 by our DFT code, on a shifted 2×2×2 mesh, with the ions' part from the harmonic modes at Γ. One soft mode can dominate that part in a cell.", "known_error": "These weren't themselves checked against measurements. In 356 oxide cells both constants were a median 2% above those of a method in VASP, whose static constant erred by about 25% against measured oxides. That one was 1.6 to 1.8 times too high for five of nine films with much La or Zr, and only 0.4 to 0.6 of the four highest measured constants, those of Nb₂O₅, SrTa₂O₆, LaLuO₃ and a bismuth borate.", "electronic_dielectric_constant": 3.05, "static_dielectric_constant": 7.47, "mean_born_charges_e": {"Mg": 2.08, "N": -2.19, "O": -1.84, "Si": 3.1}}, "run_times": ["r²SCAN+rVV10 relaxation, perturbation theory with a field and Allen–Feldman sums in our DFT code (96 atoms): 339 s on 16 vCPUs (AMD EPYC)."]}